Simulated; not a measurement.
{"formula": "BiCuS2", "space_group": "Pnma", "property": "point defect", "of": {"defect": "Cu on Bi's site"}, "method": {"name": "HSE06 supercell at one k-point, with the atoms held where r²SCAN+rVV10 left them after a search in PBEsol, and corrected for its size", "program": "VASP 6.6.1, with our DFT code for the band gap and the permittivities, and pydefect 0.10.1 for the correction", "known_error": "This sort of defect wasn't checked systematically, but donors' levels deeper than 0.1 eV were 0.3 eV from measured ones on average, and anion vacancies' 0.5 eV."}, "notes": ["Charges from 0 to −4 were calculated, in a supercell of 64 atoms whose images lie 9.9 Å apart. There, at one mean-value k-point, away from Γ, VASP relaxed 15 defect structures with PBEsol, and then, with r²SCAN+rVV10, the best at each charge that the defect held. A relaxation stops, often at its first step in the second functional, once it is predicted to gain under 4 meV more in the first or 8 meV in the second, and that gain is counted. One that runs out of steps may have up to 50 meV left. The size correction (after Kumagai and Oba) uses a static permittivity of 17 to 38 by axis.", "Each charge's spin was chosen at a k-point that splits degenerate levels, and in PBEsol unless another came close there, so a higher one may be the true one. Only the nearest neighbours are listed, so longer bonds may be left out.", "The remaining notes are on the crystal's structure and ground state.", "r²SCAN+rVV10 puts Cu's and Ag's filled d levels too high, so such a compound's gap is typically 0.6 to 1.1 eV too narrow, and can close.", "With spin–orbit coupling a gap in r²SCAN+rVV10 is usually too narrow, so it needn't be nearer the real one than the gap without."], "caution": "Some of these results are doubtful; see the notes after them.", "structure": {"cell": {"a": 6.18, "b": 3.891, "c": 14.362}, "sites": [["Bi", "4c", 0.2323, 0.25, 0.0623], ["Cu", "4c", 0.2443, 0.25, 0.8285], ["S", "4c", 0.1389, 0.25, 0.4011], ["S", "4c", 0.377, 0.25, 0.6804]], "relaxed_in": "r²SCAN+rVV10", "starting_structure": "a measured one from the Crystallography Open Database"}, "values": {"host_band_gap_eV": 1.3, "stable_charges": [0, -1, -2], "further_charges_may_be_stable": true, "transition_levels": [{"charges": "0/-1", "above_valence_band_eV": null, "below_conduction_band_eV": null}, {"charges": "-1/-2", "above_valence_band_eV": null, "below_conduction_band_eV": null}]}, "ground_state": {"method": "r²SCAN+rVV10", "program": "our DFT code", "energy_above_hull_meV_per_atom": 0, "magnetic_order": "none"}, "notes_on_the_results": {"notes": ["VASP then ran HSE06 on three of the defect's structures and on the perfect cell, with the atoms held. Those are the states that were stable in r²SCAN or might become so, with any other spin that lay lowest in PBEsol but that neither of the two could hold, and the hybrid hasn't tested any other charge. The valence-band top is the perfect cell's highest level, moved by r²SCAN's step from its k-point to the true top, and the gap of 1.3 eV is HSE06's by our DFT code. These values leave out spin–orbit coupling, which narrows the ground state's gap by 0.17 eV.", "A carrier is widely spread in the hybrid. In so small a cell its exchange with itself and the size correction then make its level too deep, so that isn't settled. In our tests such acceptors came out 0.15 to 0.35 eV deeper than measured.", "As the Fermi level rises through the gap, the defect's charge goes from 0 to −1, then −2. (0/−1) isn't settled, and came out 0.06 eV above the valence-band top and 1.24 eV below the conduction-band bottom. (−1/−2) isn't settled, and came out 0.36 eV above the valence-band top and 0.93 eV below the conduction-band bottom. No positive state was found to be stable in the gap.", "Counting from the valence-band top, the study from r²SCAN+rVV10's energies, in the same gap, has (0/−1) at 0.01 eV; (−1/−2) at 0.19 eV.", "At a charge of −2, it has 3 S at 2.22 Å, where Bi had 5 S at 2.57 to 3.13 Å (of which 2 S are now 3.87 Å away), and lies 1.1 Å off the site. At a charge of −1, with one unpaired electron, it has 3 S at 2.21 Å, where Bi had 5 S at 2.57 to 3.13 Å (of which 2 S are now 3.91 Å away), and lies 1.1 Å off the site. At a charge of 0, it has 3 S at 2.21 Å, where Bi had 5 S at 2.57 to 3.13 Å (of which 2 S are now 3.89 to 3.94 Å away), and lies 1.1 Å off the site.", "At a charge of 0 a carrier has a wide orbital, which in so small a cell gains up to 0.09 eV too much by exchange with itself, so it may be bound that much less.", "Where Cu has a partly filled d or f shell, its levels are less sure, since its structures and spins come from semilocal functionals, and a hybrid too can misplace such a shell. No run was made at a positive charge, since the search stops where PBEsol shows no level of the defect's own for more holes, so such a state isn't ruled out."]}, "run_times": {"this_property": ["Our DFT code, r²SCAN single point, 2 runs (16 atoms): 7 s (24 k-points) and 14 s (112 k-points) on 4 vCPUs (AMD EPYC).", "Our DFT code, r²SCAN single point with band energies, 2 runs (16 atoms, 80 k-points): 9 s (bands at 52 k-points) and 12 s (bands at 103 k-points) on 16 vCPUs (AMD EPYC).", "Our DFT code, r²SCAN single point with band energies, 2 runs (16 atoms): 16 s (80 k-points, bands at 22 k-points) and 18 s (64 k-points, bands at 4 k-points) on 4 vCPUs (AMD EPYC).", "Our DFT code, HSE06 single point with band energies (16 atoms, 64 k-points, bands at 5 k-points): 2.5 min on 32 vCPUs (AMD EPYC).", "Our DFT code, r²SCAN DFPT Γ-point phonons, permittivity and Born charges with their ground state (16 atoms, 80 k-points, 288-point k-mesh for the density and further k-points of its own for the field's response): 4.0 min on 16 vCPUs (AMD EPYC).", "pydefect, finite-size charge corrections, 17 runs: 2 to 4 s each on 4 vCPUs, summing to 50 s.", "Its runs, timed or not, include those on the perfect crystal, and the semilocal search for the defect's structures."]}}